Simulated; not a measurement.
{"formula": "CaMoO3", "space_group": "P2_1/c", "property": "surface energy and band edges", "of": {"face": "(0 0 1)", "termination": "2 O, with Ca at 0.84 Å beneath it as cut"}, "method": {"name": "r²SCAN+U (U = 2.7 eV on Mo) on a slab, with HSE06 for the band edges that are marked so", "program": "dft", "known_error": "Magnets with a gap are untested, and on ten faces of other crystals ionisation energies were on average 0.8 eV too low in r²SCAN and 0.4 eV off in HSE06, and up to 1.7 and 1.1 too low. No slab in those tests had a U."}, "notes": ["Those differ slightly, which adds to the error of any difference between the runs, and can by itself fail a check.", "The slab was started in the crystal's magnetic order, and no other was tried at the face.", "The band edges are the crystal's own, and leave out the face's states in the gap.", "The moments are sizes, for each element's outermost atoms, however deep those lie. Each is within a sphere whose radius is about 0.4 of its atom's shortest bond, so a change in that bond at the face changes the value by that alone.", "The cut breaks 14.2 Ca–O (2.44 to 2.60 Å) and 9.5 Mo–O (2.01 to 2.09 Å) bonds per nm², for the two new faces together.", "The slab is bare and stoichiometric. A learned potential (PET-OMat) chose its cut and starting positions, from which r²SCAN+U relaxed it, with its middle held. A reconstruction may have been missed.", "The remaining notes are on the crystal's structure and ground state.", "The gap in r²SCAN+U may be too narrow, but a U on Mo or W can also open a gap in a crystal that is really a metal.", "r²SCAN+U can choose the wrong magnetic order, or give one to a crystal that really has none."], "caution": "Some of these results are doubtful; see the notes after them.", "values": {"surface_energy_J_per_m2": 1.43, "ionisation_energy_eV": 4.71, "electron_affinity_eV": 3.53, "ionisation_energy_hse06_eV": 4.71, "electron_affinity_hse06_eV": 3.33, "gap_at_face_eV": 1.03, "filled_surface_states_above_valence_top_eV": 0.15, "tensile_surface_stress_averaged_over_directions_N_per_m": 0.3, "outer_atoms_move_out_from_slab_middle_A": {"O": -0.19}, "moment_within_spheres_of_topmost_atoms_μB": {"Mo": 0.87}, "their_moment_within_spheres_in_the_crystal_μB": {"Mo": 1.05}}, "structure": {"cell": {"a": 7.711, "b": 5.466, "c": 5.692, "beta": 89.97}, "sites": [["Ca", "4e", 0.2502, 0.0164, 0.4458], ["Mo", "2a", 0, 0, 0], ["Mo", "2b", 0.5, 0, 0], ["O", "4e", 0.0486, 0.2037, 0.6957], ["O", "4e", 0.2503, 0.5951, 0.5308], ["O", "4e", 0.4482, 0.1933, 0.709]], "relaxed_in": "r²SCAN+U (U = 2.7 eV on Mo)", "starting_structure": "a calculated one from the Alexandria database", "slab": {"atoms": 60, "thickness_A": 17.1, "surface_cell": {"a": 5.47, "b": 7.71, "gamma": 90.0}}}, "ground_state": {"method": "r²SCAN+U", "program": "dft", "energy_above_hull_meV_per_atom": 0, "magnetic_order": "antiferromagnetic"}, "notes_on_the_results": {"notes": ["In HSE06 the crystal and the slab may have their open shells in different states, so its band edges are less sure.", "In the slab's middle, the orbitals that have a U started from the crystal's own filling. Near its faces they went on from a thinner slab's, which had started from that too. The free atoms were slightly shaken. Some or all of the outer Mo ions ended in another filling than the crystal's. The outer ions' other fillings weren't searched, and one may lie lower.", "The remaining notes are on the crystal's structure and ground state.", "The crystal's structure is within 0.1 Å of space group Pnma."]}, "run_times": {"this_property": ["The learned potential PET-OMat, first guess at the structure, which DFT may not use (20 atoms): 8 s on 4 vCPUs (AMD EPYC).", "The learned potential PET-OMat, screening and relaxations of candidate slabs, 3 runs (at most 96 atoms): from 99 s (1 face) to 6.2 min (14 faces) on 16 vCPUs (AMD EPYC), summing to 9.7 min.", "r²SCAN+U single point, 15 runs (spin-polarised): from 12 s (20 atoms, 60 k-points) to 2.3 min (60 atoms, 30 k-points, cell with vacuum) on 16 vCPUs (AMD EPYC), summing to 13 min.", "r²SCAN+U relaxation in a fixed cell, 10 runs (spin-polarised): from 36 s (20 atoms, 60 k-points, 6 steps) to 4.3 min (40 atoms, 9 k-points, cell with vacuum, 11 steps) on 16 vCPUs (AMD EPYC), summing to 19 min.", "r²SCAN+U single point with band energies, 4 runs (spin-polarised): from 10 s (20 atoms, 36 k-points, bands at 1 k-point) to 4.2 min (60 atoms, 30 k-points, bands at 38 k-points, cell with vacuum) on 16 vCPUs (AMD EPYC), summing to 9.3 min.", "HSE06 single point with band energies (20 atoms, 36 k-points, bands at 4 k-points, spin-polarised): 79 s on 16 vCPUs (AMD EPYC).", "PBEsol+U single point, 2 runs (20 atoms, 12 k-points, spin-polarised): 7 s each on 4 vCPUs (Intel Xeon).", "PBEsol+U search for the lowest filling of the orbitals (20 atoms, 12 k-points, spin-polarised, light settings): 39 s on 4 vCPUs (Intel Xeon).", "HSE06 single point with band energies (20 atoms, 36 k-points, bands at 4 k-points, spin-polarised): 6.2 min on 16 vCPUs (AMD EPYC).", "HSE06 single point, 3 runs (40 atoms, spin-polarised, cell with vacuum): from 30 min (6 k-points) to 54 min (9 k-points) on 16 vCPUs (AMD EPYC), summing to 2.0 h.", "r²SCAN+U single point, 2 runs (60 atoms, spin-polarised, cell with vacuum): 3.2 min (16 k-points) and 48 min (100 k-points) on 32 vCPUs (AMD EPYC).", "Together these used 75 vCPU-hours.", "These runs were for 4 cuts of its faces together."]}}